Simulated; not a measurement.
{"formula": "Sc2Zr", "space_group": "Cmcm", "property": "Bader charges", "method": {"name": "r²SCAN, with Bader's analysis of the density", "program": "our DFT code", "known_error": "In our tests on over 100 crystals, our DFT code's and VASP's mean charges of an element differed by 0.01 e in the median, and by about 0.3 e at most, in perchlorates, where our DFT code's match a calculation with all the electrons."}, "notes": ["A Bader charge is not an oxidation state: in a salt it's usually smaller, and in an alloy it also counts how the atoms share the space.", "Our own script averages the atoms' charges, and gives any maximum of the density on a bond between two like atoms of a non-metal or metalloid to those atoms.", "Electrons between the atoms, as in an electride, count as an atom's unless the density has a maximum there."], "caution": "The crystal's structure or ground state is in some doubt; see the notes after the results.", "values": {"mean_charges_e": {"Sc": 0.97, "Zr": -1.94}, "mean_basin_volumes_Å3": {"Sc": 16.1, "Zr": 40.2}}, "structure": {"cell": {"a": 9.962, "b": 5.697, "c": 5.111}, "sites": [["Sc", "8g", 0.1636, 0.1695, 0.25], ["Zr", "4c", 0, 0.6609, 0.25]], "relaxed_in": "r²SCAN", "starting_structure": "a calculated one from the Alexandria database"}, "ground_state": {"method": "r²SCAN", "program": "our DFT code", "energy_above_hull_meV_per_atom": 23, "magnetic_order": "ferromagnetic", "kind_of_order_is_decided_in_this_method": false}, "notes_on_the_results": {"notes": ["The remaining notes are on the crystal's structure and ground state.", "Another structure of this formula, one from the Materials Project in space group C2/m, lies 18 meV per atom below the crystal.", "The magnetic order is undecided, since the lowest states are too close to rank with confidence. DFT often gives a metal weak moments that the real one lacks, so this one's may not be real."]}, "run_times": {"this_property": ["Our DFT code, r²SCAN single point with Bader charges (6 atoms, 640 k-points, spin-polarised): 20 s on 16 vCPUs (AMD EPYC)."]}}